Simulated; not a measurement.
{"formula": "HfNbCAs", "space_group": "P-3m1", "property": "optical response and colour of a metal", "method": {"name": "r²SCAN", "program": "dft", "known_error": "In our tests on 21 metals, its reflectance near 633 nm missed the measured one by 4 percentage points in the median, but by 19 to 28 in copper, TiN and AuAl₂, and in an earlier test by 38 in VN."}, "notes": ["The spectrum is that of independent particles, without local fields or spin–orbit coupling. The free electrons' damping isn't calculated, but taken as 0.1 eV. The transitions between bands are smeared by 0.1 eV, and their lifetimes, which would smooth peaks and dips, are left out.", "A reflectance is a flat surface's at normal incidence, and the colour is that of its mirror reflection in daylight. They and ε are means over polarisations. The film is free-standing and has that mean ε, and the sunlight is AM1.5G. The sphere is far smaller than the wavelength, and a value for a range is a mean over photon energy.", "The lowest plasmon is taken as the first energy at which ε₁ rises through zero with an ε₂ under 2, or under 5 if that zero is sharp. The strongest peak of energy loss can lie far higher. Over 8 eV ε₁ often grazes zero, so the plasmon can be many eV wide, and another zero could have counted. Its energy hasn't been tested against measurement."], "values": {"unscreened_plasma_energy_of_free_electrons_eV": 3.18, "polarisation_of_plasmon_and_onset": "none, as they are those of the mean ε", "lowest_plasmon_eV": 20.98, "interband_onset_eV": null, "reflectance_percent": {"450 nm": 46, "550 nm": 48, "633 nm": 53, "650 nm": 54}, "permittivity_at_633_nm": {"ε1": 0.35, "ε2": 19}, "interband_ε2": {"0.5 eV": 53, "0.75 eV": 53, "1 eV": 41, "1.25 eV": 32, "1.5 eV": 25, "2 eV": 19, "3 eV": 14, "5 eV": 11}, "colour_CIELAB": {"L*": 75, "a*": 4, "b*": 3, "C*": 5}, "sunlight_absorbed_by_an_opaque_piece_percent": 45, "daylight_through_a_10_nm_film_percent": 27, "width_of_hyperbolic_range_eV": 0.0, "absorption_of_a_small_sphere_in_water_um2_per_um3": {"400 to 700 nm": 14, "700 to 1350 nm": 5.0}, "mean_interband_ε2_from_800_to_2500_nm": 41}, "structure": {"cell": {"a": 3.373, "c": 12.186}, "sites": [["Hf", "2d", "1/3", "2/3", 0.1015], ["Nb", "2d", "1/3", "2/3", 0.4081], ["C", "1a", 0, 0, 0], ["C", "1b", 0, 0, 0.5], ["As", "2d", "1/3", "2/3", 0.741]], "relaxed_in": "r²SCAN", "starting_structure": "a calculated one from the Open Quantum Materials Database"}, "ground_state": {"method": "r²SCAN", "program": "dft", "energy_above_hull_meV_per_atom": 0, "magnetic_order": "none"}, "notes_on_the_results": {"notes": ["The mean ε₁ first rises through zero at 0.40 eV, but with an ε₂ of 65 that is too damped to count as a plasmon. The lowest zero that is sharp, or has little loss, is the plasmon at 20.98 eV.", "Up to 8 eV, the mean ε₂ of the transitions between bands has a local peak of 55 at 0.6 eV. It is already over 1 at 0.3 eV, the lowest energy that is looked at, so no onset is given. A clear window, in which it stays under 1 just above the plasmon, is looked for only where the plasmon lies under 5 eV.", "At 633 nm, by axis, ε is −1.0 + 18i across c and 3.1 + 22i along c.", "The absorption of a small sphere of it in water has no strong, clear peak between 0.5 and 5 eV, but rises to 45 μm² per μm³ by 5 eV. The sphere's plasmon needs ε₁ near −3.5 and a small ε₂.", "From 0.92 eV to 1.68 eV, ε₁ is negative for one polarisation and positive for another, and that is the widest of several such stretches. But to count as hyperbolic it has to be larger in size than ε₂ in both, and no such range is 0.05 eV wide. Within that stretch it comes nearest at 1.44 eV, where ε is −2.8 + 26i across c and 3.8 + 28i along c."]}, "run_times": {"this_property": ["r²SCAN single point with independent-particle optics (8 atoms, 676 k-points, 58 empty bands): 50 min on 4 vCPUs (AMD EPYC)."]}}